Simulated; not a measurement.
{"formula": "PbReO4Cl", "space_group": "Pmn2_1", "property": "Bader charges", "method": {"name": "r²SCAN, with Bader's analysis of the density", "program": "our DFT code", "known_error": "In our tests on over 100 crystals, our DFT code's and VASP's mean charges of an element differed by 0.01 e in the median, and by about 0.3 e at most, in perchlorates, where our DFT code's match a calculation with all the electrons."}, "notes": ["Sites are numbered by element in the order of the structure's list, and are given only where an element's atoms differ by 0.05 e or more.", "A Bader charge is not an oxidation state: in a salt it's usually smaller, and in an alloy it also counts how the atoms share the space.", "Our own script averages the atoms' charges, and gives any maximum of the density on a bond between two like atoms of a non-metal or metalloid to those atoms.", "The values leave out spin–orbit coupling.", "The remaining notes are on the crystal's structure and ground state.", "The gap in r²SCAN is typically 20 to 30% too narrow, by our tests.", "With spin–orbit coupling a gap in r²SCAN is usually too narrow, so it needn't be nearer the real one than the gap without."], "structure": {"cell": {"a": 5.718, "b": 9.446, "c": 4.516}, "sites": [["Pb", "2a", 0, 0.1774, 0], ["Re", "2a", 0, 0.6301, 0.0079], ["O", "2a", 0, 0.4559, 0.8926], ["O", "2a", 0, 0.6291, 0.3868], ["O", "4b", 0.2483, 0.2807, 0.3981], ["Cl", "2a", 0, 0.9632, 0.4337]], "relaxed_in": "r²SCAN", "starting_structure": "a measured one from the Crystallography Open Database"}, "values": {"mean_charges_e": {"Pb": 1.51, "Re": 2.96, "O": -0.95, "Cl": -0.69}, "charges_of_unlike_sites_e": {"O1": -0.93, "O2": -0.9, "O3": -0.98}, "mean_basin_volumes_Å3": {"Pb": 22.2, "Re": 10.9, "O": 15.0, "Cl": 28.7}}, "ground_state": {"method": "r²SCAN", "program": "our DFT code", "energy_above_hull_meV_per_atom": 0, "magnetic_order": "none"}, "run_times": {"this_property": ["Our DFT code, r²SCAN single point with Bader charges (14 atoms, 150 k-points): 21 s on 4 vCPUs (AMD EPYC)."]}}